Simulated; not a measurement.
{"formula": "NbOIBrCl", "space_group": "C2", "property": "band gap", "method": {"name": "HSE06, without phonons or spin–orbit coupling, but for the values that name the coupling", "program": "dft", "known_error": "In our tests on 25 oxides of early transition metals to which it gave 2 to 4 eV, HSE06 missed the measured gap, mostly an edge of absorption, by 0.4 eV on average, and was usually too wide."}, "notes": ["HSE06's band edges were sought on its k-mesh, at points where the ground state's bands lie at or near their edges, and where its own levels pointed to a narrower gap. So a place that symmetry doesn't fix is usually taken from those bands, and is only rough.", "The change that spin–orbit coupling makes to the gap is from HSE06 made self-consistent with it.", "Coordinates of k are in the reciprocal axes of the conventional cell."], "values": {"band_gap_eV": 2.1, "gap_type": "direct", "valence_top_at": "near k = (0.29, 0, −0.01)", "conduction_bottom_at": "near k = (0.29, 0, −0.01)", "least_direct_gap_eV": 2.1, "band_gap_with_spin_orbit_eV": 1.98, "least_direct_gap_with_spin_orbit_eV": 1.98}, "structure": {"cell": {"a": 14.048, "b": 3.879, "c": 11.758, "beta": 121.7}, "sites": [["Nb", "4c", 0.1232, 0, 0.1873], ["O", "4c", 0.115, 0.5366, 0.173], ["I", "4c", 0.1579, 0.5421, 0.7101], ["Br", "4c", 0.1157, 0.0436, 0.3896], ["Cl", "4c", 0.0902, 0.0492, 0.953]], "relaxed_in": "r²SCAN+rVV10", "starting_structure": "a calculated one from the Open Quantum Materials Database"}, "ground_state": {"method": "r²SCAN+rVV10", "program": "dft", "energy_above_hull_meV_per_atom": 3, "band_gap_eV": 1.53, "band_gap_with_spin_orbit_eV": 1.43, "magnetic_order": "none"}, "notes_on_the_results": {"notes": ["The valence bands are as high at Γ, to within 0.01 eV."]}, "run_times": {"this_property": ["HSE06 single point with band energies, 2 runs (10 atoms): 17 s (24 k-points, bands at 3 k-points) and 49 s (36 k-points, bands at 6 k-points) on 16 vCPUs (Intel Xeon).", "HSE06+SOC single point with band energies (10 atoms, 24 k-points, bands at 3 k-points): 98 s on 16 vCPUs (AMD EPYC).", "Together these used 44 vCPU-minutes."]}}